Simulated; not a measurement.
{"formula": "K2Ba3Cu2Sb2S10", "space_group": "C2/m", "property": "large polarons", "method": {"name": "r²SCAN+rVV10, by Fröhlich's model and Feynman's solution of it, from the band masses, the Born charges and the vibrations at Γ, with the response to a field in r²SCAN", "program": "dft", "known_error": "In our tests on six simple semiconductors and halides, the electrons' coupling lay within 20% of the value that follows from measurements in five (listed by Devreese, arXiv:cond-mat/0004497) and was half of it in CuCl (whose measured phonon we took from memory), and holes, edges of d or f bands and compounds of Pb, Bi or Po weren't tested."}, "notes": ["Spin–orbit coupling is left out. Where an edge is made of the levels of Sb, other than s levels, it can change that carrier's mass severalfold, and the other values change with the mass.", "Masses are in electron masses, at the polar phonons' energy from each band edge, and α is the Fröhlich coupling. The model leaves out short-range forces, which can trap a carrier whatever its α.", "Here k is in the reciprocal vectors of the cell that is given.", "The remaining notes are on the crystal's structure and ground state.", "r²SCAN+rVV10 puts Cu's and Ag's filled d levels too high, so such a compound's gap is typically 0.6 to 1.1 eV too narrow, and can close."], "caution": "Some of these results are doubtful; see the notes after them.", "structure": {"cell": {"a": 15.725, "b": 7.275, "c": 9.195, "beta": 115.26}, "sites": [["K", "4i", 0.2901, 0, 0.0646], ["Ba", "2a", 0, 0, 0], ["Ba", "4i", 0.1668, 0, 0.5083], ["Cu", "4h", 0, 0.2943, 0.5], ["Sb", "4i", 0.4319, 0, 0.7851], ["S", "4i", 0.381, 0, 0.4943], ["S", "8j", 0.066, 0.148, 0.7383], ["S", "8j", 0.172, 0.2542, 0.214]], "relaxed_in": "r²SCAN+rVV10", "starting_structure": "a calculated one from the Open Quantum Materials Database"}, "values": {"electron_frohlich_coupling": 2.44, "electron_polaron_binding_meV": 54, "electron_polaron_mass_m_e": 1.4, "hole_frohlich_coupling": 4.35, "hole_polaron_binding_meV": 97, "hole_polaron_mass_m_e": 7.9, "mean_longitudinal_polar_phonon_meV": 21}, "ground_state": {"method": "r²SCAN+rVV10", "program": "dft", "energy_above_hull_meV_per_atom": 4, "magnetic_order": "none"}, "notes_on_the_results": {"notes": ["ε∞ is 5.67 and ε₀ is 13.0, and 1/ε∞ − 1/ε₀, as a mean over directions, is 0.0998. The longitudinal polar modes that screen most lie between 10 and 41 meV. One mean stands for them only roughly.", "Electrons, at a point near k = (0, 0.62, 0): the conductivity mass is 0.80, and α uses ⟨√m⟩² = 0.88. Summed over the polar modes, α is 2.44, and with a mean phonon of 21 meV the length √(ħ/2mω) is 14.3 Å. The polaron is bound by 53.7 meV, and its mass is 1.4. With the band's anisotropy, the coupling adds to the polaron's mass, to first order, as α = 2.94 would in a round band. By direction and band, the masses run from about 0.47 to 3.4 or more, so one mass stands for them only roughly.", "Holes, at a point near k = (1.03, 0.4, −0.47): the conductivity mass is 2.2, and α uses ⟨√m⟩² = 2.6. Summed over the polar modes, α is 4.35, and with a mean phonon of 21 meV the length √(ħ/2mω) is 8.3 Å. The polaron is bound by 96.7 meV, and its mass is 7.9. With the band's anisotropy, the coupling adds to the polaron's mass, to first order, as α = 5.18 would in a round band. By direction and band, the masses run from about 1.2 to 8.4 or more, so one mass stands for them only roughly.", "Each band within 0.12 eV of an edge is calculated out to 0.4 Å⁻¹ from it, and interpolated smoothly between the calculated directions. The conductivity mass is from the carriers' mean squared speed in those bands, by Boltzmann's weights. Their kT is set to two fifths of the phonons' energy, so that a parabolic band's current would be carried at that energy.", "For the coupling and the range of masses, a band is taken as a parabola in each direction, which understates α and the polaron's mass where it flattens further out. Where it doesn't reach the phonons' energy, the parabola is fitted where it comes nearest to that, and is rough. In the coupling, a split-off band counts by its Boltzmann factor at 300 K, or is left out if it's over 0.04 eV away and flat in some direction. A polaron's mass is the conductivity mass times the factor that Feynman's whole solution gives for the ellipsoid that best fits its band.", "With so narrow a calculated gap, ε∞ and a light band's mass can be far off, and the polarons' values with them."]}, "run_times": {"this_property": ["r²SCAN+rVV10 finite-difference Γ-point phonons with their ground state (19 atoms, 36 k-points): 3.9 min on 16 vCPUs (Intel Xeon).", "r²SCAN DFPT permittivity and Born charges with their ground state (19 atoms, 36 k-points, further k-points of its own for the field's response): 65 s on 16 vCPUs (Intel Xeon).", "r²SCAN+rVV10 single point with band energies, 2 runs (19 atoms, 30 k-points): 40 s (bands at 196 k-points) and 87 s (bands at 393 k-points) on 16 vCPUs (Intel Xeon).", "r²SCAN+rVV10 single point with band energies, 2 runs (19 atoms, 30 k-points, bands at 1 k-point): 24 to 26 s each on 4 vCPUs (Intel Xeon).", "Together these used 2.0 vCPU-hours."]}}